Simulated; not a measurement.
{"material": "Pb on In₂AsP(110)", "family": "semiconductors under one contact", "design": {"semiconductor": "In2AsP", "face": "(110)", "contact": "Pb"}, "name": "Pb on In₂AsP(110)", "semiconductor": "In2AsP", "semiconductor_face": "(110)", "contact": "Pb", "contact_structure": "fcc", "contact_space_group": "Fm-3m", "spin": "none, so any magnetic order is left out", "terminating_element": null, "segregated_element": null, "method": "Periodic cells of alternating semiconductor and contact, each with two interfaces and its own orientation of the contact, which takes the strain. The learned potential PET-MAD chose each cell's endings and arrangement. Our DFT code then relaxed all but the semiconductor's middle in r²SCAN (PAW, 480 eV). A barrier joins r²SCAN's Fermi level to the bulk's HSE06 band edges through the electrostatic potential in that middle, with spin–orbit coupling in the valence edge. It and the interface energy are means of the cell's two interfaces. The interface energy is against the bulk semiconductor and the strained contact, whose strain energy is the learned potential's, at the chemical potentials given, which are in the middle of any range that is left free, and against the pure element for any added atoms. That with no reservoir has each cell at the potentials that favour it least, of those that the two crystals allow with the difference between the two mixed elements held as given. A relaxation has settled once its forces are under 0.12 eV/Å and the next step promises under 0.03 eV, or once they are under 0.35 eV/Å and two steps have gained under 0.03 eV.", "check_against_measurements": {"summary": "The calculated electron barriers were compared with 84 published values, for cleanly laid metals and a few silicides on 16 semiconductors, and their difference between two semiconductors under one contact was 0.42 eV off (root mean square), or 0.38 eV without two partly finished cases. Diamond, SiC, GaN and ZnO were then set aside, as their barriers had been 0.6 to 1.2 eV off in separate checks of changing the contact, and on the other eleven it was 0.30 eV off, against 0.58 eV for predicting none, with barriers that were 0.16 eV too low on average, and nearly 0.4 eV on ZnS, ZnTe and CdTe. The difference between two contacts on one III–V crystal was worse than predicting none, and so was that between two nitrides or other such compounds on Si or Ge. On Ge, counting a later comparison, six of the seven contacts that were calculated under 0.35 eV measure 0.49 to 0.60. The ordered alloys, InAs, GaSb, AlSb, AlP, BP, BAs, BeTe, CdSe, the polar faces of CdS, compound contacts on any of these but Si and Ge, hole barriers, interface energies and the effect of changing the face are unchecked.", "properties": {"electron barrier": {"bar": "missed, with an error in a change of 0.42 eV, against a bar of 0.40 and 1.50 for predicting no change, once two partly finished cases are counted", "least_change_taken_as_resolved": "0.45 eV"}}, "failed": {"a barrier's change between two contacts on one III–V crystal": "an error in a change of 0.22 eV, against a bar of 0.40 and 0.17 for predicting no change", "a barrier's change between two nitrides or other such compounds on Si or Ge": "an error in a change of 0.36 eV, against a bar of 0.40 and 0.26 for predicting no change"}}, "notes": ["arsenic's chemical potential is against its layers as r²SCAN relaxed them, which lie much further apart than in grey arsenic", "every interface is clean and at 0 K; the search lets the outer 3 to 4 Å of each crystal mix, which for a reactive metal can take up most or all of the contact, as that may be only 11 Å thick", "the search is short and can miss the lowest arrangement, and the barriers have no image lowering or band bending", "the k-mesh is shifted to leave out the zone's centre, so states at a band's very edge aren't sampled; a negative barrier means that the Fermi level lies in the band, and its size is rough", "VASP supplied the band edges' small steps from the k-mesh to the true extrema, and the spin–orbit shift", "the two mixed elements' chemical potentials differ as the energies of formation of InAs and InP do, or as nearly as the contact allows", "In₂AsP is an ordered crystal, which stands for the alloy with equal parts"], "caution": "Some of these results are doubtful; see the notes after them.", "electron_barrier_eV": 0.16, "hole_barrier_eV": 0.59, "hse06_band_gap_eV": 0.75, "interface_energy_J_per_m2": 0.53, "interface_energy_with_no_reservoir_J_per_m2": 0.61, "values_are": "means over the cells", "cells_without_a_result": 0, "barrier_standard_error_eV": 0.07, "barrier_standard_error_is": "from the 0.14 eV by which such a contact's cells usually scatter", "chemical_potentials_against_the_elements_eV": {"In": -0.37, "As": -0.39, "P": -0.37, "Pb": 0.0}, "cells": [{"contact_face": "(110)", "contact_strains_percent": [-1.8, -1.9], "area_angstrom2": 51.0, "formula": "As15In24P12Pb23", "electron_barrier_eV": 0.19, "hole_barrier_eV": 0.56, "interface_energy_J_per_m2": 0.49, "k_mesh": [4, 4, 1], "largest_force_eV_per_angstrom": 0.114, "relaxation_settled": true, "thickest_mixed_layer_angstrom": 1.8, "contact_atoms": 23, "contact_atoms_over_3.6_angstrom_from_the_semiconductors": 15, "structure_from_the_learned_potential": {"lattice_angstrom": [[0.0, 6.001, 0.0], [-8.496, 0.0, 0.0], [2.941, -1.383, 42.445]], "species": ["Pb", "Pb", "Pb", "Pb", "Pb", "As", "As", "In", "In", "P", "In", "P", "As", "As", "In", "In", "In", "In", "P", "P", "As", "As", "In", "In", "In", "P", "In", "P", "As", "As", "In", "In", "In", "P", "In", "P", "As", "As", "In", "In", "In", "P", "In", "P", "In", "In", "As", "As", "P", "In", "P", "In", "In", "As", "As", "Pb", "Pb", "As", "Pb", "Pb", "Pb", "Pb", "Pb", "Pb", "Pb", "Pb", "Pb", "Pb", "Pb", "Pb", "Pb", "Pb", "Pb", "Pb"], "cartesian_positions_angstrom": [[-3.117, 3.755, -17.182], [-5.874, 1.423, -17.103], [-0.186, 5.501, -16.622], [-2.995, 0.749, -15.582], [-6.309, 2.779, -14.139], [-4.221, 4.681, -13.934], [0.014, 4.506, -13.955], [-2.172, 3.053, -13.597], [-8.448, 0.049, -11.759], [-6.352, 1.544, -11.691], [-4.269, 0.043, -11.661], [-2.11, 1.467, -11.61], [0.013, 4.52, -9.602], [-4.237, 4.485, -9.552], [-6.375, 2.959, -9.544], [-2.099, 2.956, -9.514], [0.007, 0.04, -7.444], [-4.248, 0.049, -7.432], [-6.372, 1.497, -7.434], [-2.116, 1.488, -7.417], [-4.248, 4.501, -5.309], [-8.496, 4.501, -5.309], [-6.372, 2.953, -5.309], [-2.124, 2.953, -5.309], [-4.248, 0.047, -3.186], [-6.372, 1.5, -3.186], [-8.496, 0.047, -3.186], [-2.124, 1.5, -3.186], [-4.248, 4.501, -1.062], [-8.496, 4.501, -1.062], [-6.372, 2.953, -1.062], [-2.124, 2.953, -1.062], [-4.248, 0.047, 1.062], [-6.372, 1.5, 1.062], [-8.496, 0.047, 1.062], [-2.124, 1.5, 1.062], [-4.248, 4.501, 3.186], [-8.496, 4.501, 3.186], [-6.372, 2.953, 3.186], [-2.124, 2.953, 3.186], [-4.248, 0.047, 5.309], [-6.372, 1.5, 5.309], [-8.496, 0.047, 5.309], [-2.124, 1.5, 5.309], [-6.376, 2.979, 7.411], [-2.138, 2.944, 7.432], [-0.016, 4.498, 7.433], [-4.246, 4.512, 7.457], [-6.386, 1.524, 9.519], [-8.486, 0.047, 9.554], [-2.131, 1.491, 9.552], [-4.28, 0.064, 9.591], [-2.177, 3.001, 11.623], [-8.488, 4.525, 11.714], [-4.325, 4.53, 11.775], [-6.427, 2.676, 11.958], [-7.94, 0.32, 13.789], [-1.981, 1.481, 13.808], [-3.914, 5.543, 14.354], [-2.71, 3.02, 16.034], [-5.681, 1.315, 16.507], [-0.157, 5.082, 16.618], [-0.085, 2.135, 18.068], [-5.727, 4.296, 18.131], [-2.943, 0.271, 18.187], [-0.015, 5.18, 19.991], [-5.734, 1.281, 20.041], [-2.883, 3.229, 20.002], [-0.062, 2.24, 21.768], [-5.71, 4.25, 21.809], [-2.914, 0.216, 21.788], [-0.054, 5.264, 23.513], [-5.801, 1.312, 23.865], [-2.946, 3.125, 23.63]]}, "structure_relaxed_in_r2scan": {"lattice_angstrom": [[0.0, 6.001, 0.0], [-8.496, 0.0, 0.0], [2.936, -1.461, 42.422]], "species": ["Pb", "Pb", "Pb", "Pb", "Pb", "As", "As", "In", "In", "P", "In", "P", "As", "As", "In", "In", "In", "In", "P", "P", "As", "As", "In", "In", "In", "P", "In", "P", "As", "As", "In", "In", "In", "P", "In", "P", "As", "As", "In", "In", "In", "P", "In", "P", "In", "In", "As", "As", "P", "In", "P", "In", "In", "As", "As", "Pb", "Pb", "As", "Pb", "Pb", "Pb", "Pb", "Pb", "Pb", "Pb", "Pb", "Pb", "Pb", "Pb", "Pb", "Pb", "Pb", "Pb", "Pb"], "cartesian_positions_angstrom": [[-3.082, 3.768, -17.12], [-5.833, 1.556, -17.165], [-0.18, 5.527, -16.621], [-3.08, 0.71, -15.607], [-6.34, 2.728, -14.127], [-4.249, 4.646, -13.94], [0.024, 4.516, -13.964], [-2.165, 3.04, -13.656], [-8.456, 0.045, -11.764], [-6.352, 1.524, -11.667], [-4.264, 0.023, -11.682], [-2.115, 1.472, -11.636], [0.004, 4.512, -9.602], [-4.24, 4.481, -9.553], [-6.38, 2.954, -9.544], [-2.106, 2.948, -9.531], [0.007, 0.037, -7.448], [-4.247, 0.044, -7.439], [-6.372, 1.495, -7.427], [-2.116, 1.489, -7.419], [-4.248, 4.501, -5.309], [-8.496, 4.501, -5.309], [-6.372, 2.953, -5.309], [-2.124, 2.953, -5.309], [-4.248, 0.047, -3.186], [-6.372, 1.5, -3.186], [-8.496, 0.047, -3.186], [-2.124, 1.5, -3.186], [-4.248, 4.501, -1.062], [-8.496, 4.501, -1.062], [-6.372, 2.953, -1.062], [-2.124, 2.953, -1.062], [-4.248, 0.047, 1.062], [-6.372, 1.5, 1.062], [-8.496, 0.047, 1.062], [-2.124, 1.5, 1.062], [-4.248, 4.501, 3.186], [-8.496, 4.501, 3.186], [-6.372, 2.953, 3.186], [-2.124, 2.953, 3.186], [-4.248, 0.047, 5.309], [-6.372, 1.5, 5.309], [-8.496, 0.047, 5.309], [-2.124, 1.5, 5.309], [-6.373, 2.976, 7.418], [-2.136, 2.941, 7.436], [-0.016, 4.496, 7.431], [-4.244, 4.509, 7.451], [-6.383, 1.523, 9.524], [-8.474, 0.034, 9.564], [-2.12, 1.49, 9.553], [-4.274, 0.064, 9.583], [-2.184, 3.006, 11.637], [-8.484, 4.516, 11.721], [-4.318, 4.548, 11.774], [-6.4, 2.684, 11.974], [-7.933, 0.335, 13.772], [-1.979, 1.487, 13.817], [-3.913, 5.539, 14.38], [-2.622, 3.061, 16.03], [-5.819, 1.328, 16.481], [0.01, 5.117, 16.678], [-0.11, 2.143, 18.175], [-5.718, 4.296, 18.137], [-2.935, 0.272, 18.226], [-0.129, 5.204, 20.008], [-5.71, 1.272, 19.88], [-2.93, 3.208, 20.13], [0.021, 2.266, 21.857], [-5.757, 4.284, 21.673], [-2.917, 0.199, 21.842], [-0.123, 5.247, 23.479], [-5.794, 1.278, 23.795], [-2.945, 3.168, 23.576]]}}, {"contact_face": "(111)", "contact_strains_percent": [-1.9, -3.8], "area_angstrom2": 102.0, "formula": "As28In52P24Pb50", "electron_barrier_eV": 0.15, "hole_barrier_eV": 0.61, "interface_energy_J_per_m2": 0.49, "k_mesh": [4, 2, 1], "largest_force_eV_per_angstrom": 0.041, "relaxation_settled": true, "thickest_mixed_layer_angstrom": 0.0, "contact_atoms": 50, "contact_atoms_over_3.6_angstrom_from_the_semiconductors": 35, "structure_from_the_learned_potential": {"lattice_angstrom": [[0.0, 6.001, 0.0], [-16.992, 0.0, 0.0], [-0.012, -1.211, 43.569]], "species": ["Pb", "Pb", "Pb", "Pb", "Pb", "Pb", "Pb", "Pb", "Pb", "Pb", "Pb", "Pb", "Pb", "Pb", "Pb", "Pb", "Pb", "Pb", "Pb", "Pb", "As", "As", "As", "As", "In", "In", "In", "In", "In", "In", "In", "In", "P", "P", "P", "P", "As", "As", "As", "As", "In", "In", "In", "In", "In", "In", "P", "P", "In", "P", "In", "P", "As", "As", "As", "As", "In", "In", "In", "In", "In", "P", "In", "P", "In", "P", "In", "P", "As", "As", "As", "As", "In", "In", "In", "In", "In", "P", "In", "P", "In", "P", "In", "P", "As", "As", "As", "As", "In", "In", "In", "In", "In", "P", "In", "P", "In", "P", "In", "P", "In", "In", "In", "In", "As", "As", "As", "As", "P", "P", "In", "P", "P", "In", "In", "In", "In", "In", "In", "In", "As", "As", "As", "As", "Pb", "Pb", "Pb", "Pb", "Pb", "Pb", "Pb", "Pb", "Pb", "Pb", "Pb", "Pb", "Pb", "Pb", "Pb", "Pb", "Pb", "Pb", "Pb", "Pb", "Pb", "Pb", "Pb", "Pb", "Pb", "Pb", "Pb", "Pb", "Pb", "Pb"], "cartesian_positions_angstrom": [[-5.422, 5.299, -20.0], [-15.775, 5.298, -19.989], [-2.103, 5.345, -19.966], [-8.906, 5.225, -19.983], [-12.296, 5.224, -19.98], [-10.601, 2.171, -20.024], [-14.013, 2.184, -19.779], [-7.189, 2.181, -19.785], [-3.782, 2.331, -19.342], [-0.428, 2.332, -19.337], [-7.122, 4.511, -17.285], [-14.058, 4.505, -17.269], [-10.591, 4.225, -17.234], [-0.394, 5.0, -16.655], [-3.808, 4.998, -16.653], [-2.096, 1.833, -16.476], [-5.841, 1.62, -16.549], [-15.326, 1.606, -16.547], [-12.207, 0.725, -15.716], [-8.962, 0.721, -15.718], [-12.694, 4.575, -13.89], [-8.505, 4.572, -13.887], [0.011, 4.55, -13.874], [-4.223, 4.551, -13.873], [-6.344, 2.976, -13.815], [-14.858, 2.976, -13.816], [-10.601, 2.925, -13.783], [-2.108, 3.006, -13.644], [-4.263, 0.074, -11.714], [-16.952, 0.072, -11.714], [-12.717, 0.024, -11.672], [-8.498, 0.025, -11.671], [-6.393, 1.515, -11.695], [-14.82, 1.514, -11.695], [-10.606, 1.497, -11.641], [-2.11, 1.476, -11.624], [-4.246, 4.51, -9.586], [0.02, 4.509, -9.586], [-12.734, 4.492, -9.545], [-8.484, 4.492, -9.542], [-6.362, 2.949, -9.549], [-2.115, 2.971, -9.527], [-14.858, 2.948, -9.55], [-10.61, 2.951, -9.521], [0.003, 0.042, -7.439], [-4.244, 0.043, -7.438], [-2.12, 1.496, -7.427], [-6.363, 1.498, -7.432], [-8.486, 0.051, -7.424], [-14.869, 1.497, -7.432], [-12.746, 0.05, -7.425], [-10.616, 1.488, -7.417], [-12.744, 4.501, -5.309], [-8.496, 4.501, -5.309], [-4.248, 4.501, -5.309], [-16.992, 4.501, -5.309], [-14.868, 2.953, -5.309], [-10.62, 2.953, -5.309], [-6.372, 2.953, -5.309], [-2.124, 2.953, -5.309], [-12.744, 0.047, -3.186], [-14.868, 1.5, -3.186], [-8.496, 0.047, -3.186], [-10.62, 1.5, -3.186], [-4.248, 0.047, -3.186], [-6.372, 1.5, -3.186], [-16.992, 0.047, -3.186], [-2.124, 1.5, -3.186], [-12.744, 4.501, -1.062], [-8.496, 4.501, -1.062], [-4.248, 4.501, -1.062], [-16.992, 4.501, -1.062], [-14.868, 2.953, -1.062], [-10.62, 2.953, -1.062], [-6.372, 2.953, -1.062], [-2.124, 2.953, -1.062], [-12.744, 0.047, 1.062], [-14.868, 1.5, 1.062], [-8.496, 0.047, 1.062], [-10.62, 1.5, 1.062], [-4.248, 0.047, 1.062], [-6.372, 1.5, 1.062], [-16.992, 0.047, 1.062], [-2.124, 1.5, 1.062], [-12.744, 4.501, 3.186], [-8.496, 4.501, 3.186], [-4.248, 4.501, 3.186], [-16.992, 4.501, 3.186], [-14.868, 2.953, 3.186], [-10.62, 2.953, 3.186], [-6.372, 2.953, 3.186], [-2.124, 2.953, 3.186], [-12.744, 0.047, 5.309], [-14.868, 1.5, 5.309], [-8.496, 0.047, 5.309], [-10.62, 1.5, 5.309], [-4.248, 0.047, 5.309], [-6.372, 1.5, 5.309], [-16.992, 0.047, 5.309], [-2.124, 1.5, 5.309], [-10.624, 2.981, 7.404], [-2.129, 2.953, 7.418], [-14.872, 2.95, 7.43], [-6.374, 2.95, 7.43], [-4.251, 4.498, 7.437], [-0.003, 4.496, 7.434], [-12.759, 4.516, 7.459], [-8.486, 4.515, 7.459], [-10.628, 1.472, 9.482], [-2.135, 1.496, 9.536], [-0.02, 0.03, 9.564], [-6.346, 1.517, 9.575], [-14.913, 1.517, 9.574], [-4.249, 0.027, 9.57], [-12.783, 0.079, 9.59], [-8.477, 0.078, 9.59], [-10.628, 2.986, 11.51], [-2.133, 2.939, 11.668], [-6.395, 2.95, 11.72], [-14.87, 2.951, 11.717], [-12.746, 4.535, 11.728], [-8.512, 4.54, 11.734], [-0.029, 4.582, 11.783], [-4.239, 4.582, 11.792], [-0.472, 0.755, 13.611], [-3.773, 0.758, 13.62], [-10.622, 1.693, 14.254], [-6.996, 1.579, 14.445], [-14.252, 1.594, 14.448], [-12.362, 4.852, 14.521], [-8.912, 4.847, 14.528], [-2.134, 4.197, 15.088], [-5.545, 4.431, 15.113], [-15.714, 4.434, 15.125], [-10.628, 2.95, 17.218], [-7.295, 3.039, 17.643], [-13.964, 3.041, 17.652], [-3.847, 3.128, 17.872], [-0.424, 3.131, 17.883], [-2.131, 0.197, 17.706], [-5.569, 0.19, 17.836], [-12.282, 6.05, 17.816], [-8.97, 6.051, 17.817], [-15.685, 0.192, 17.844], [-5.529, 2.05, 20.904], [-3.799, 5.104, 20.598], [-8.929, 2.019, 20.726], [-7.206, 5.033, 20.603], [-12.316, 2.018, 20.729], [-10.627, 5.004, 20.576], [-15.714, 2.05, 20.912], [-14.047, 5.032, 20.606], [-2.126, 2.074, 20.962], [-0.46, 5.104, 20.609]]}, "structure_relaxed_in_r2scan": {"lattice_angstrom": [[0.0, 6.001, 0.0], [-16.992, 0.0, 0.0], [-0.019, -1.175, 43.574]], "species": ["Pb", "Pb", "Pb", "Pb", "Pb", "Pb", "Pb", "Pb", "Pb", "Pb", "Pb", "Pb", "Pb", "Pb", "Pb", "Pb", "Pb", "Pb", "Pb", "Pb", "As", "As", "As", "As", "In", "In", "In", "In", "In", "In", "In", "In", "P", "P", "P", "P", "As", "As", "As", "As", "In", "In", "In", "In", "In", "In", "P", "P", "In", "P", "In", "P", "As", "As", "As", "As", "In", "In", "In", "In", "In", "P", "In", "P", "In", "P", "In", "P", "As", "As", "As", "As", "In", "In", "In", "In", "In", "P", "In", "P", "In", "P", "In", "P", "As", "As", "As", "As", "In", "In", "In", "In", "In", "P", "In", "P", "In", "P", "In", "P", "In", "In", "In", "In", "As", "As", "As", "As", "P", "P", "In", "P", "P", "In", "In", "In", "In", "In", "In", "In", "As", "As", "As", "As", "Pb", "Pb", "Pb", "Pb", "Pb", "Pb", "Pb", "Pb", "Pb", "Pb", "Pb", "Pb", "Pb", "Pb", "Pb", "Pb", "Pb", "Pb", "Pb", "Pb", "Pb", "Pb", "Pb", "Pb", "Pb", "Pb", "Pb", "Pb", "Pb", "Pb"], "cartesian_positions_angstrom": [[-5.489, 5.298, -19.921], [-15.71, 5.299, -19.916], [-2.102, 5.311, -19.833], [-8.918, 5.214, -19.972], [-12.282, 5.213, -19.971], [-10.598, 2.232, -19.979], [-14.018, 2.167, -19.708], [-7.176, 2.168, -19.705], [-3.726, 2.293, -19.707], [-0.476, 2.293, -19.708], [-7.164, 4.54, -17.25], [-14.037, 4.536, -17.245], [-10.6, 4.258, -17.11], [-0.373, 4.902, -16.634], [-3.842, 4.902, -16.633], [-2.103, 1.891, -16.662], [-5.656, 1.685, -16.664], [-15.536, 1.678, -16.665], [-12.301, 0.788, -15.64], [-8.898, 0.789, -15.637], [-12.721, 4.595, -13.876], [-8.492, 4.594, -13.876], [0.022, 4.5, -13.843], [-4.245, 4.5, -13.843], [-6.365, 2.91, -13.876], [-14.848, 2.912, -13.877], [-10.607, 2.989, -13.74], [-2.112, 2.965, -13.682], [-4.27, 0.056, -11.722], [-16.948, 0.057, -11.722], [-12.726, 0.029, -11.659], [-8.492, 0.029, -11.659], [-6.392, 1.513, -11.696], [-14.826, 1.514, -11.697], [-10.609, 1.508, -11.633], [-2.113, 1.447, -11.638], [-4.245, 4.504, -9.587], [0.013, 4.504, -9.587], [-12.736, 4.495, -9.534], [-8.488, 4.495, -9.534], [-6.362, 2.954, -9.562], [-2.116, 2.958, -9.556], [-14.862, 2.954, -9.562], [-10.612, 2.955, -9.518], [0.003, 0.038, -7.445], [-4.242, 0.038, -7.445], [-2.12, 1.5, -7.432], [-6.361, 1.501, -7.434], [-8.484, 0.054, -7.423], [-14.87, 1.501, -7.435], [-12.747, 0.053, -7.424], [-10.616, 1.491, -7.413], [-12.744, 4.501, -5.309], [-8.496, 4.501, -5.309], [-4.248, 4.501, -5.309], [-16.992, 4.501, -5.309], [-14.868, 2.953, -5.309], [-10.62, 2.953, -5.309], [-6.372, 2.953, -5.309], [-2.124, 2.953, -5.309], [-12.744, 0.047, -3.186], [-14.868, 1.5, -3.186], [-8.496, 0.047, -3.186], [-10.62, 1.5, -3.186], [-4.248, 0.047, -3.186], [-6.372, 1.5, -3.186], [-16.992, 0.047, -3.186], [-2.124, 1.5, -3.186], [-12.744, 4.501, -1.062], [-8.496, 4.501, -1.062], [-4.248, 4.501, -1.062], [-16.992, 4.501, -1.062], [-14.868, 2.953, -1.062], [-10.62, 2.953, -1.062], [-6.372, 2.953, -1.062], [-2.124, 2.953, -1.062], [-12.744, 0.047, 1.062], [-14.868, 1.5, 1.062], [-8.496, 0.047, 1.062], [-10.62, 1.5, 1.062], [-4.248, 0.047, 1.062], [-6.372, 1.5, 1.062], [-16.992, 0.047, 1.062], [-2.124, 1.5, 1.062], [-12.744, 4.501, 3.186], [-8.496, 4.501, 3.186], [-4.248, 4.501, 3.186], [-16.992, 4.501, 3.186], [-14.868, 2.953, 3.186], [-10.62, 2.953, 3.186], [-6.372, 2.953, 3.186], [-2.124, 2.953, 3.186], [-12.744, 0.047, 5.309], [-14.868, 1.5, 5.309], [-8.496, 0.047, 5.309], [-10.62, 1.5, 5.309], [-4.248, 0.047, 5.309], [-6.372, 1.5, 5.309], [-16.992, 0.047, 5.309], [-2.124, 1.5, 5.309], [-10.622, 2.976, 7.414], [-2.126, 2.953, 7.429], [-14.872, 2.953, 7.439], [-6.372, 2.953, 7.439], [-4.248, 4.496, 7.423], [-0.005, 4.496, 7.422], [-12.758, 4.511, 7.449], [-8.486, 4.511, 7.449], [-10.624, 1.457, 9.477], [-2.128, 1.5, 9.55], [-0.004, 0.029, 9.548], [-6.342, 1.528, 9.585], [-14.906, 1.527, 9.584], [-4.252, 0.03, 9.548], [-12.785, 0.077, 9.572], [-8.463, 0.077, 9.572], [-10.624, 2.966, 11.521], [-2.129, 2.978, 11.669], [-6.401, 2.904, 11.793], [-14.851, 2.901, 11.794], [-12.747, 4.514, 11.687], [-8.503, 4.518, 11.689], [0.004, 4.575, 11.753], [-4.261, 4.576, 11.752], [-0.406, 0.708, 13.577], [-3.846, 0.706, 13.578], [-10.619, 1.739, 14.326], [-7.168, 1.592, 14.546], [-14.071, 1.598, 14.549], [-12.351, 4.764, 14.473], [-8.92, 4.768, 14.474], [-2.131, 4.177, 14.94], [-5.551, 4.419, 15.111], [-15.709, 4.418, 15.117], [-10.627, 2.803, 17.353], [-7.258, 2.976, 17.64], [-13.995, 2.977, 17.645], [-3.826, 3.1, 17.788], [-0.439, 3.099, 17.793], [-2.128, 0.155, 17.761], [-5.547, 0.16, 17.902], [-12.286, 5.964, 17.869], [-8.96, 5.965, 17.868], [-15.701, 0.16, 17.905], [-5.494, 2.156, 20.936], [-3.82, 5.188, 20.637], [-8.884, 2.079, 20.734], [-7.249, 5.081, 20.666], [-12.367, 2.079, 20.735], [-10.626, 5.044, 20.64], [-15.757, 2.158, 20.94], [-14.002, 5.081, 20.667], [-2.13, 2.256, 20.841], [-0.441, 5.188, 20.641]]}}, {"contact_face": "(100)", "contact_strains_percent": [4.0, -1.9], "area_angstrom2": 76.5, "formula": "As21In36P18Pb33", "electron_barrier_eV": 0.21, "hole_barrier_eV": 0.54, "interface_energy_J_per_m2": 0.55, "k_mesh": [4, 4, 1], "largest_force_eV_per_angstrom": 0.058, "relaxation_settled": true, "thickest_mixed_layer_angstrom": 0.0, "contact_atoms": 33, "contact_atoms_over_3.6_angstrom_from_the_semiconductors": 24, "structure_from_the_learned_potential": {"lattice_angstrom": [[4.248, 6.001, 0.0], [-8.496, 6.001, 0.0], [-1.21, 1.1, 41.357]], "species": ["Pb", "Pb", "Pb", "Pb", "Pb", "Pb", "Pb", "Pb", "Pb", "Pb", "As", "As", "As", "In", "In", "In", "In", "In", "P", "P", "P", "As", "As", "As", "In", "In", "In", "In", "In", "In", "P", "P", "P", "As", "As", "As", "In", "In", "In", "In", "P", "In", "P", "In", "P", "As", "As", "As", "In", "In", "In", "In", "P", "In", "P", "In", "P", "As", "As", "As", "In", "In", "In", "In", "P", "In", "P", "In", "P", "In", "As", "In", "In", "As", "As", "P", "In", "In", "P", "In", "P", "In", "As", "As", "As", "Pb", "Pb", "Pb", "Pb", "Pb", "Pb", "Pb", "Pb", "Pb", "Pb", "Pb", "Pb", "Pb", "Pb", "Pb", "Pb", "Pb", "Pb", "Pb", "Pb", "Pb", "Pb", "Pb"], "cartesian_positions_angstrom": [[-3.397, 4.809, -18.075], [-1.386, 7.822, -18.161], [1.522, 5.794, -18.074], [-0.511, 3.09, -18.074], [-4.074, 10.013, -17.919], [-6.306, 6.868, -17.814], [-0.537, 0.646, -15.722], [-3.675, 6.952, -15.702], [0.122, 6.956, -15.385], [-6.382, 8.649, -14.158], [-4.184, 4.654, -14.001], [0.025, 4.55, -13.938], [-4.298, 10.55, -13.896], [-2.127, 2.957, -13.772], [-2.079, 9.03, -13.805], [0.005, 6.019, -11.7], [-4.237, 6.057, -11.724], [4.256, 6.03, -11.686], [-2.1, 7.533, -11.684], [-6.372, 7.506, -11.68], [2.131, 7.497, -11.65], [-4.232, 4.516, -9.581], [0.005, 4.495, -9.559], [-4.242, 10.492, -9.556], [-6.367, 8.948, -9.556], [-2.107, 8.96, -9.541], [-2.123, 2.952, -9.53], [-4.246, 6.051, -7.439], [0.001, 6.049, -7.433], [0.005, 0.046, -7.434], [-2.119, 7.499, -7.428], [-6.37, 7.5, -7.431], [2.127, 7.494, -7.421], [-4.248, 4.501, -5.309], [-4.248, 10.502, -5.309], [0.0, 4.501, -5.309], [-2.124, 8.954, -5.309], [-6.372, 8.954, -5.309], [-2.124, 2.953, -5.309], [-4.248, 6.048, -3.186], [-2.124, 7.501, -3.186], [0.0, 0.047, -3.186], [-6.372, 7.501, -3.186], [0.0, 6.048, -3.186], [-2.124, 1.5, -3.186], [-4.248, 4.501, -1.062], [-4.248, 10.502, -1.062], [0.0, 4.501, -1.062], [-2.124, 8.954, -1.062], [-6.372, 8.954, -1.062], [-2.124, 2.953, -1.062], [-4.248, 6.048, 1.062], [-2.124, 7.501, 1.062], [0.0, 0.047, 1.062], [-6.372, 7.501, 1.062], [0.0, 6.048, 1.062], [-2.124, 1.5, 1.062], [-4.248, 4.501, 3.186], [-4.248, 10.502, 3.186], [0.0, 4.501, 3.186], [-2.124, 8.954, 3.186], [-6.372, 8.954, 3.186], [-2.124, 2.953, 3.186], [-4.248, 6.048, 5.309], [-2.124, 7.501, 5.309], [0.0, 0.047, 5.309], [-6.372, 7.501, 5.309], [0.0, 6.048, 5.309], [-2.124, 1.5, 5.309], [-6.38, 8.964, 7.419], [-4.257, 4.49, 7.427], [-2.122, 2.958, 7.429], [-2.135, 8.95, 7.432], [-4.25, 10.505, 7.442], [-0.002, 4.512, 7.45], [-6.382, 7.51, 9.54], [-4.266, 6.03, 9.552], [-0.018, 0.033, 9.583], [-2.144, 7.491, 9.542], [-0.003, 6.055, 9.585], [-2.126, 1.526, 9.558], [-6.373, 8.96, 11.679], [-4.331, 4.513, 11.727], [-4.217, 10.557, 11.811], [0.018, 4.619, 11.831], [-2.13, 2.768, 11.994], [-2.164, 8.635, 12.005], [0.445, 0.822, 13.418], [-4.754, 6.51, 13.622], [0.151, 6.636, 13.795], [-7.803, 10.451, 16.089], [-4.188, 3.626, 15.976], [-7.006, 5.411, 16.064], [-4.961, 8.712, 16.169], [-2.298, 6.425, 15.96], [-10.054, 7.33, 15.981], [-4.643, 6.043, 18.409], [-1.803, 3.961, 18.314], [-7.508, 7.885, 18.385], [-2.466, 8.93, 18.378], [0.267, 6.931, 18.386], [-5.376, 11.06, 18.474], [-4.254, 3.388, 20.978], [-9.914, 7.58, 21.042], [-7.112, 5.552, 21.01], [-2.203, 6.434, 20.853], [-7.71, 10.418, 21.035], [-5.06, 8.39, 21.01]]}, "structure_relaxed_in_r2scan": {"lattice_angstrom": [[4.248, 6.001, 0.0], [-8.496, 6.001, 0.0], [-1.29, 1.137, 41.428]], "species": ["Pb", "Pb", "Pb", "Pb", "Pb", "Pb", "Pb", "Pb", "Pb", "Pb", "As", "As", "As", "In", "In", "In", "In", "In", "P", "P", "P", "As", "As", "As", "In", "In", "In", "In", "In", "In", "P", "P", "P", "As", "As", "As", "In", "In", "In", "In", "P", "In", "P", "In", "P", "As", "As", "As", "In", "In", "In", "In", "P", "In", "P", "In", "P", "As", "As", "As", "In", "In", "In", "In", "P", "In", "P", "In", "P", "In", "As", "In", "In", "As", "As", "P", "In", "In", "P", "In", "P", "In", "As", "As", "As", "Pb", "Pb", "Pb", "Pb", "Pb", "Pb", "Pb", "Pb", "Pb", "Pb", "Pb", "Pb", "Pb", "Pb", "Pb", "Pb", "Pb", "Pb", "Pb", "Pb", "Pb", "Pb", "Pb"], "cartesian_positions_angstrom": [[-3.462, 4.614, -18.001], [-1.278, 7.766, -18.152], [1.468, 5.681, -17.898], [-0.482, 3.073, -18.116], [-3.852, 10.137, -17.9], [-6.332, 6.896, -17.845], [-0.554, 0.632, -15.729], [-3.689, 6.911, -15.77], [0.049, 7.07, -15.317], [-6.405, 8.669, -14.182], [-4.229, 4.65, -14.025], [0.003, 4.586, -13.978], [-4.334, 10.562, -13.895], [-2.13, 3.006, -13.741], [-2.138, 9.021, -13.819], [-0.008, 6.018, -11.718], [-4.25, 6.043, -11.735], [4.25, 6.032, -11.678], [-2.123, 7.532, -11.68], [-6.379, 7.505, -11.694], [2.12, 7.502, -11.64], [-4.245, 4.512, -9.582], [0.0, 4.499, -9.569], [-4.252, 10.488, -9.552], [-6.374, 8.938, -9.571], [-2.118, 8.954, -9.544], [-2.128, 2.956, -9.529], [-4.25, 6.046, -7.443], [0.001, 6.043, -7.439], [0.004, 0.043, -7.436], [-2.121, 7.499, -7.427], [-6.373, 7.502, -7.433], [2.126, 7.496, -7.421], [-4.248, 4.501, -5.309], [-4.248, 10.502, -5.309], [0.0, 4.501, -5.309], [-2.124, 8.954, -5.309], [-6.372, 8.954, -5.309], [-2.124, 2.953, -5.309], [-4.248, 6.048, -3.186], [-2.124, 7.501, -3.186], [0.0, 0.047, -3.186], [-6.372, 7.501, -3.186], [0.0, 6.048, -3.186], [-2.124, 1.5, -3.186], [-4.248, 4.501, -1.062], [-4.248, 10.502, -1.062], [0.0, 4.501, -1.062], [-2.124, 8.954, -1.062], [-6.372, 8.954, -1.062], [-2.124, 2.953, -1.062], [-4.248, 6.048, 1.062], [-2.124, 7.501, 1.062], [0.0, 0.047, 1.062], [-6.372, 7.501, 1.062], [0.0, 6.048, 1.062], [-2.124, 1.5, 1.062], [-4.248, 4.501, 3.186], [-4.248, 10.502, 3.186], [0.0, 4.501, 3.186], [-2.124, 8.954, 3.186], [-6.372, 8.954, 3.186], [-2.124, 2.953, 3.186], [-4.248, 6.048, 5.309], [-2.124, 7.501, 5.309], [0.0, 0.047, 5.309], [-6.372, 7.501, 5.309], [0.0, 6.048, 5.309], [-2.124, 1.5, 5.309], [-6.378, 8.977, 7.411], [-4.26, 4.502, 7.426], [-2.126, 2.961, 7.433], [-2.136, 8.957, 7.433], [-4.249, 10.521, 7.448], [-0.007, 4.519, 7.45], [-6.383, 7.553, 9.547], [-4.253, 6.077, 9.53], [-0.018, 0.056, 9.587], [-2.146, 7.54, 9.561], [-0.013, 6.096, 9.568], [-2.128, 1.552, 9.569], [-6.423, 9.137, 11.602], [-4.344, 4.496, 11.652], [-4.227, 10.633, 11.845], [-0.053, 4.696, 11.848], [-2.15, 2.795, 12.024], [-2.193, 8.675, 12.064], [0.62, 0.932, 13.403], [-4.686, 6.133, 13.83], [0.294, 6.591, 13.926], [-7.845, 10.073, 15.961], [-4.043, 3.579, 15.987], [-6.997, 5.34, 16.07], [-4.721, 8.874, 15.872], [-2.206, 6.369, 15.943], [-9.915, 7.151, 15.912], [-4.6, 6.188, 18.32], [-1.78, 3.977, 18.413], [-7.562, 7.807, 18.462], [-2.417, 8.95, 18.422], [0.249, 6.795, 18.408], [-5.512, 10.838, 18.438], [-4.321, 3.116, 21.02], [-9.849, 7.502, 20.99], [-7.122, 5.441, 21.007], [-2.256, 6.41, 20.806], [-7.651, 10.517, 21.176], [-5.207, 8.165, 21.02]]}}, {"contact_face": "(110)", "contact_strains_percent": [4.1, 4.0], "area_angstrom2": 76.5, "formula": "As21In38P18Pb33", "electron_barrier_eV": 0.08, "hole_barrier_eV": 0.67, "interface_energy_J_per_m2": 0.57, "k_mesh": [4, 4, 1], "largest_force_eV_per_angstrom": 0.054, "relaxation_settled": true, "thickest_mixed_layer_angstrom": 0.0, "contact_atoms": 33, "contact_atoms_over_3.6_angstrom_from_the_semiconductors": 23, "structure_from_the_learned_potential": {"lattice_angstrom": [[4.248, 6.001, 0.0], [-8.496, 6.001, 0.0], [0.246, 1.033, 41.931]], "species": ["Pb", "Pb", "Pb", "Pb", "Pb", "Pb", "Pb", "Pb", "As", "As", "In", "As", "In", "In", "In", "In", "In", "P", "P", "P", "As", "As", "As", "In", "In", "In", "In", "In", "P", "In", "P", "P", "As", "As", "As", "In", "In", "In", "In", "P", "In", "P", "In", "P", "As", "As", "As", "In", "In", "In", "In", "P", "In", "P", "In", "P", "As", "As", "As", "In", "In", "In", "In", "P", "In", "P", "In", "P", "In", "In", "In", "As", "As", "As", "P", "P", "In", "In", "In", "P", "In", "In", "As", "As", "As", "Pb", "Pb", "Pb", "Pb", "Pb", "Pb", "Pb", "Pb", "Pb", "Pb", "Pb", "Pb", "Pb", "Pb", "Pb", "Pb", "Pb", "Pb", "Pb", "Pb", "Pb", "Pb", "Pb", "Pb", "Pb"], "cartesian_positions_angstrom": [[-0.162, 8.646, -17.757], [-2.344, 5.192, -17.718], [1.602, 2.964, -17.815], [4.232, 5.047, -16.671], [-1.343, 1.97, -16.436], [0.632, 5.667, -16.309], [-2.868, 7.911, -16.221], [-5.656, 6.488, -15.833], [-4.296, 10.505, -13.877], [-4.293, 4.636, -13.981], [-6.306, 8.76, -13.816], [0.162, 4.516, -13.799], [-2.098, 3.152, -13.79], [-2.106, 9.07, -13.564], [-0.028, 0.08, -11.734], [-4.256, 5.992, -11.702], [0.074, 6.081, -11.684], [2.139, 7.599, -11.721], [-6.364, 7.454, -11.615], [-2.112, 7.441, -11.626], [-4.252, 10.509, -9.603], [0.028, 4.519, -9.561], [-4.244, 4.482, -9.554], [-6.364, 8.946, -9.53], [-2.131, 8.948, -9.529], [-2.1, 2.974, -9.536], [0.004, 0.034, -7.446], [-4.251, 6.045, -7.433], [-6.372, 7.491, -7.422], [0.008, 6.059, -7.426], [2.138, 7.5, -7.436], [-2.127, 7.493, -7.421], [-4.248, 4.501, -5.309], [-4.248, 10.502, -5.309], [0.0, 4.501, -5.309], [-2.124, 8.954, -5.309], [-6.372, 8.954, -5.309], [-2.124, 2.953, -5.309], [-4.248, 6.048, -3.186], [-2.124, 7.501, -3.186], [0.0, 0.047, -3.186], [-6.372, 7.501, -3.186], [0.0, 6.048, -3.186], [-2.124, 1.5, -3.186], [-4.248, 4.501, -1.062], [-4.248, 10.502, -1.062], [0.0, 4.501, -1.062], [-2.124, 8.954, -1.062], [-6.372, 8.954, -1.062], [-2.124, 2.953, -1.062], [-4.248, 6.048, 1.062], [-2.124, 7.501, 1.062], [0.0, 0.047, 1.062], [-6.372, 7.501, 1.062], [0.0, 6.048, 1.062], [-2.124, 1.5, 1.062], [-4.248, 4.501, 3.186], [-4.248, 10.502, 3.186], [0.0, 4.501, 3.186], [-2.124, 8.954, 3.186], [-6.372, 8.954, 3.186], [-2.124, 2.953, 3.186], [-4.248, 6.048, 5.309], [-2.124, 7.501, 5.309], [0.0, 0.047, 5.309], [-6.372, 7.501, 5.309], [0.0, 6.048, 5.309], [-2.124, 1.5, 5.309], [-2.13, 2.972, 7.39], [-2.123, 8.972, 7.405], [-6.374, 8.953, 7.434], [0.003, 4.498, 7.44], [-4.254, 4.528, 7.473], [-4.248, 10.508, 7.456], [2.138, 7.459, 9.461], [-2.118, 7.482, 9.504], [-4.311, 6.105, 9.598], [-0.002, 6.02, 9.577], [-8.46, 6.022, 9.61], [-6.41, 7.589, 9.624], [-2.16, 3.083, 11.413], [-2.076, 8.896, 11.633], [-4.229, 4.672, 11.854], [-4.192, 10.497, 11.818], [-0.061, 4.708, 11.882], [-6.455, 8.772, 12.116], [1.786, 6.869, 13.451], [-2.065, 6.127, 13.567], [-7.932, 6.249, 13.983], [-0.485, 9.05, 14.416], [-3.511, 9.525, 15.797], [-5.131, 6.573, 15.729], [-1.519, 3.393, 15.582], [0.549, 5.881, 16.076], [-0.075, 9.826, 17.564], [4.185, 6.527, 17.487], [-2.237, 6.774, 17.434], [1.977, 3.195, 17.285], [1.248, 6.914, 19.077], [-3.373, 9.611, 19.097], [-1.125, 3.725, 18.899], [-5.55, 6.577, 19.198], [2.03, 3.648, 20.712], [-2.362, 6.598, 20.881], [4.225, 6.488, 20.953], [-0.24, 9.664, 20.916], [-5.381, 6.714, 22.759], [-1.175, 3.416, 22.271], [-3.365, 9.55, 22.622], [0.741, 6.573, 22.241]]}, "structure_relaxed_in_r2scan": {"lattice_angstrom": [[4.248, 6.001, 0.0], [-8.496, 6.001, 0.0], [0.271, 1.281, 42.075]], "species": ["Pb", "Pb", "Pb", "Pb", "Pb", "Pb", "Pb", "Pb", "As", "As", "In", "As", "In", "In", "In", "In", "In", "P", "P", "P", "As", "As", "As", "In", "In", "In", "In", "In", "P", "In", "P", "P", "As", "As", "As", "In", "In", "In", "In", "P", "In", "P", "In", "P", "As", "As", "As", "In", "In", "In", "In", "P", "In", "P", "In", "P", "As", "As", "As", "In", "In", "In", "In", "P", "In", "P", "In", "P", "In", "In", "In", "As", "As", "As", "P", "P", "In", "In", "In", "P", "In", "In", "As", "As", "As", "Pb", "Pb", "Pb", "Pb", "Pb", "Pb", "Pb", "Pb", "Pb", "Pb", "Pb", "Pb", "Pb", "Pb", "Pb", "Pb", "Pb", "Pb", "Pb", "Pb", "Pb", "Pb", "Pb", "Pb", "Pb"], "cartesian_positions_angstrom": [[-0.064, 8.587, -17.76], [-2.431, 5.202, -17.735], [1.522, 2.887, -18.009], [4.253, 5.02, -16.616], [-1.17, 2.09, -16.432], [0.846, 5.64, -16.326], [-2.853, 7.977, -16.319], [-5.662, 6.541, -15.862], [-4.314, 10.501, -13.841], [-4.339, 4.669, -14.002], [-6.322, 8.762, -13.777], [0.142, 4.512, -13.818], [-2.139, 3.172, -13.807], [-2.123, 9.054, -13.585], [-0.053, 0.09, -11.735], [-4.274, 5.99, -11.713], [0.059, 6.077, -11.7], [2.114, 7.611, -11.728], [-6.38, 7.449, -11.582], [-2.124, 7.437, -11.626], [-4.26, 10.513, -9.603], [0.019, 4.525, -9.569], [-4.252, 4.486, -9.558], [-6.372, 8.956, -9.518], [-2.137, 8.946, -9.539], [-2.109, 2.976, -9.546], [-0.002, 0.03, -7.45], [-4.254, 6.042, -7.438], [-6.377, 7.493, -7.414], [0.004, 6.055, -7.434], [2.133, 7.505, -7.436], [-2.131, 7.497, -7.421], [-4.248, 4.501, -5.309], [-4.248, 10.502, -5.309], [0.0, 4.501, -5.309], [-2.124, 8.954, -5.309], [-6.372, 8.954, -5.309], [-2.124, 2.953, -5.309], [-4.248, 6.048, -3.186], [-2.124, 7.501, -3.186], [0.0, 0.047, -3.186], [-6.372, 7.501, -3.186], [0.0, 6.048, -3.186], [-2.124, 1.5, -3.186], [-4.248, 4.501, -1.062], [-4.248, 10.502, -1.062], [0.0, 4.501, -1.062], [-2.124, 8.954, -1.062], [-6.372, 8.954, -1.062], [-2.124, 2.953, -1.062], [-4.248, 6.048, 1.062], [-2.124, 7.501, 1.062], [0.0, 0.047, 1.062], [-6.372, 7.501, 1.062], [0.0, 6.048, 1.062], [-2.124, 1.5, 1.062], [-4.248, 4.501, 3.186], [-4.248, 10.502, 3.186], [0.0, 4.501, 3.186], [-2.124, 8.954, 3.186], [-6.372, 8.954, 3.186], [-2.124, 2.953, 3.186], [-4.248, 6.048, 5.309], [-2.124, 7.501, 5.309], [0.0, 0.047, 5.309], [-6.372, 7.501, 5.309], [0.0, 6.048, 5.309], [-2.124, 1.5, 5.309], [-2.122, 2.963, 7.398], [-2.106, 8.97, 7.411], [-6.369, 8.942, 7.442], [0.009, 4.49, 7.424], [-4.24, 4.53, 7.469], [-4.241, 10.493, 7.437], [2.155, 7.444, 9.451], [-2.082, 7.481, 9.504], [-4.28, 6.113, 9.588], [0.022, 5.995, 9.572], [-8.443, 5.997, 9.597], [-6.394, 7.567, 9.609], [-2.144, 3.042, 11.44], [-2.017, 8.918, 11.617], [-4.189, 4.695, 11.849], [-4.175, 10.451, 11.783], [-0.008, 4.658, 11.856], [-6.408, 8.732, 12.119], [1.8, 6.821, 13.485], [-1.957, 6.031, 13.542], [-7.916, 6.204, 13.925], [-0.438, 8.976, 14.396], [-3.528, 9.523, 15.819], [-5.17, 6.634, 15.717], [-1.58, 3.405, 15.822], [0.495, 6.004, 16.164], [-0.12, 9.874, 17.574], [4.159, 6.646, 17.428], [-2.355, 6.813, 17.431], [1.951, 3.284, 17.266], [1.291, 7.101, 19.239], [-3.497, 9.559, 19.084], [-1.044, 3.868, 19.059], [-5.563, 6.576, 19.186], [1.956, 3.539, 20.706], [-2.417, 6.669, 20.997], [4.172, 6.473, 20.846], [-0.257, 9.688, 20.946], [-5.334, 6.785, 22.809], [-1.32, 3.204, 22.386], [-3.321, 9.604, 22.614], [0.632, 6.549, 22.321]]}}], "notes_on_the_results": {"notes": ["in cell 1 the two interfaces together are rich in the semiconductor's anions, as the search could choose among a face's endings and add atoms; a real contact with fewer to draw on could have another barrier", "at electron barriers under 0.10 eV the Fermi level is inside r²SCAN's own conduction band, whose electrons may hold the barrier up", "in 1 of its 4 cells the two crystals have mixed, so the interface isn't abrupt: the barrier there is that of the mixed layer found, and not of the contact's own crystal and face, and the interface energy includes the heat of that reaction, as far as this thin cell and short search let it go", "the search could add or remove atoms at the chemical potentials given, as if from a reservoir, and the interface energy includes what that gained; had the two crystals been their only source, with pure elements left over or the alloy's proportions shifted, the same cells would give 0.61 J/m², or less if those elements reacted in turn"]}, "run_times": ["structure search with the learned potential PET-MAD, 4 runs (74 to 154 atoms): 332 to 705 s each on 16 vCPUs (AMD EPYC).", "r²SCAN relaxation in our DFT code, 4 runs (74 to 154 atoms): 65 to 305 s each on 16 vCPUs (AMD EPYC, Intel Xeon).", "r²SCAN single point in our DFT code (74 atoms): 220 s on 16 vCPUs (AMD EPYC).", "r²SCAN single point in our DFT code (154 atoms): 84 s on 60 vCPUs (AMD EPYC).", "r²SCAN single point in our DFT code, 2 runs (108 to 110 atoms): 143 to 196 s each on 16 vCPUs (AMD EPYC, Intel Xeon)."]}